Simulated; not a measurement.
{"formula": "ZnSb2O3Cl2", "space_group": "Pnma", "property": "Bader charges", "method": {"name": "r²SCAN+rVV10, with Bader's analysis of the density", "program": "our DFT code", "known_error": "In our tests on over 100 crystals, our DFT code's and VASP's mean charges of an element differed by 0.01 e in the median, and by about 0.3 e at most, in perchlorates, where our DFT code's match a calculation with all the electrons."}, "notes": ["A Bader charge is not an oxidation state: in a salt it's usually smaller, and in an alloy it also counts how the atoms share the space.", "Our own script averages the atoms' charges, and gives any maximum of the density on a bond between two like atoms of a non-metal or metalloid to those atoms.", "The values leave out spin–orbit coupling.", "The remaining notes are on the crystal's structure and ground state.", "The gap in r²SCAN+rVV10 is typically 20 to 30% too narrow, by our tests."], "structure": {"cell": {"a": 16.98, "b": 5.546, "c": 6.44}, "sites": [["Zn", "4c", 0.0902, 0.25, 0.0206], ["Sb", "4c", 0.2428, 0.25, 0.7542], ["Sb", "4c", 0.3854, 0.25, 0.1807], ["O", "4c", 0.2836, 0.25, 0.0373], ["O", "8d", 0.1591, 0.0167, 0.8542], ["Cl", "4c", 0.1222, 0.25, 0.3584], ["Cl", "4c", 0.4713, 0.25, 0.6328]], "relaxed_in": "r²SCAN+rVV10", "starting_structure": "a measured one from the Crystallography Open Database"}, "values": {"mean_charges_e": {"Zn": 1.26, "Sb": 1.98, "O": -1.28, "Cl": -0.68}, "mean_basin_volumes_Å3": {"Zn": 10.7, "Sb": 21.3, "O": 13.7, "Cl": 28.6}}, "ground_state": {"method": "r²SCAN+rVV10", "program": "our DFT code", "energy_above_hull_meV_per_atom": 0, "magnetic_order": "none"}, "run_times": {"this_property": ["Our DFT code, r²SCAN+rVV10 single point with Bader charges (32 atoms, 72 k-points): 29 s on 16 vCPUs (AMD EPYC)."]}}